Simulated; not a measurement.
{"formula": "Tb3Fe5O12", "space_group": "Ia-3d", "property": "the elastic constants, and the bulk, shear and Young's moduli", "method": {"name": "small strains, starting from the crystal as relaxed in revPBE", "program": "our DFT code", "run_in": "revPBE", "as_run": ["Our DFT code strained the relaxed crystal, in revPBE."], "in_general": "The cell is strained slightly along each independent direction, its atoms are relaxed, and the elastic constants are read from the stresses, in the ground state's own method and magnetic order. The moduli are Hill's means for a dense polycrystal at 0 K. They say how a perfect crystal gives at first, and nothing of when it yields or breaks. Our DFT code, VASP or ABINIT gives the forces and stresses, and our own scripts fit the constants to them. Outside our DFT code they also relax the atoms, and they correct VASP's stress for its cutoff.", "caveats": ["Our PAW files hold the 4f electrons of Tb in the core, as those of a trivalent ion, so its 4f moments and levels are left out unless a method treats that shell by name."]}, "notes": ["Our DFT code strained the relaxed crystal, in revPBE."], "values": {"bulk_modulus_in_GPa": 138, "shear_modulus_in_GPa": 64, "Young's_modulus_in_GPa": 167}, "structure": {"cell": {"a": 12.545}, "sites": [["Tb", "24c", 0.125, 0, 0.25], ["Fe", "16a", 0, 0, 0], ["Fe", "24d", 0.375, 0, 0.25], ["O", "96h", 0.0274, 0.0555, 0.6506]], "relaxed_in": "revPBE", "starting_structure": "a measured one from the Crystallography Open Database"}, "notes_on_the_results": {"notes": ["Elastic constants in GPa (atoms relaxed under strains of about 1%): C₁₁ = 222, C₁₂ = 95.7, C₄₄ = 65.1.", "A polycrystal, by Hill's mean: bulk modulus 138 GPa, shear modulus 64.2 GPa, Young's modulus 167 GPa, Poisson's ratio 0.30."]}, "run_times": {"this_calculation": ["Our DFT code, revPBE relaxation in a fixed cell for the elastic constants, 3 runs (80 atoms, 4×4×4 k-mesh, spin-polarised): from 2.8 min (3 steps) to 23 min (7 steps) on 16 vCPUs, summing to 47 min."]}}